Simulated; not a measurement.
{"formula": "YGa2Al", "space_group": "Pnma", "property": "orbital make-up of the electronic states", "method": {"name": "r²SCAN, with Löwdin's projections of the states", "program": "our DFT code", "known_error": "In our tests on 61 crystals, our DFT code and VASP agreed within 0.05 eV on a centre and 1 point on a share nine times in ten, but another choice of orbitals often changes a share by 10 to 60% of itself, and typically moves a centre by 0.1 eV, or by 0.3 for an early metal's d and 0.7 for a metal's p."}, "notes": ["Our DFT code projects the states on free atoms' orbitals, made orthogonal by Löwdin's method, and our own script averages over energy, so counts and shares are approximate.", "A shell's centre is the mean energy of the middle 80% of its filled states, over all its element's atoms, and its marks are the means around their 10% and 90% points. Its count includes its share of the bonds, so a formally empty shell has one too.", "Energies are from the Fermi level, and states are counted down to −17 eV. A shell may have gaps between its marks, so its centre is a mean and needn't be a level. Weight in a distant band can pull a mark far out, and the centre too.", "Densities of states are of both spins, and are converged to about 5%, except beside narrow peaks and in dips. Those at the Fermi level are averaged over about 0.1 eV, so beside a steep edge they take in its tail.", "The rest of the states lies in shells that aren't named, such as most elements' outer s, or in no orbital, as between the atoms. Most metals' empty p shells aren't projected on, so their neighbours' counts and shares take in part of that weight.", "The d shell of Y is wide enough to take in part of the neighbours' states, so its weight in the filled states and at the Fermi level can be too high."], "values": {"filled_shells": {"Y 4d": {"electrons_per_atom": 2.1, "centre_eV": -2.48, "lower_mark_eV": -7.1, "upper_mark_eV": -0.5}, "Ga 4s": {"electrons_per_atom": 1.0, "centre_eV": -7.38, "lower_mark_eV": -10.1, "upper_mark_eV": -3.2}, "Ga 4p": {"electrons_per_atom": 2.3, "centre_eV": -3.45, "lower_mark_eV": -7.8, "upper_mark_eV": -1.1}, "Al 3p": {"electrons_per_atom": 2.0, "centre_eV": -4.27, "lower_mark_eV": -9.1, "upper_mark_eV": -1.3}}, "states_at_the_fermi_level_per_eV_per_atom": 0.18, "mean_states_per_eV_per_atom_in_ranges_from_the_fermi_level": {"−1.5 to 0 eV": 0.31, "−0.3 to 0 eV": 0.19, "0 to 0.3 eV": 0.2, "0 to 1.5 eV": 0.41}, "shares_at_the_fermi_level_percent": {"Y 4d": 44, "Ga 4p": 32, "Al 3p": 11, "Ga 4s": 6, "the rest": 8}, "states_at_the_fermi_level_per_eV_per_atom_of_its_element": {"Y 4d": 0.32, "Ga 4s": 0.021, "Ga 4p": 0.12, "Al 3p": 0.078}}, "structure": {"cell": {"a": 13.803, "b": 4.169, "c": 10.907}, "sites": [["Y", "4c", 0.0506, 0.25, 0.2464], ["Y", "4c", 0.3009, 0.25, 0.46], ["Ga", "4c", 0.0398, 0.25, 0.9735], ["Ga", "4c", 0.1119, 0.25, 0.7714], ["Ga", "4c", 0.2953, 0.25, 0.7411], ["Ga", "4c", 0.3664, 0.25, 0.9473], ["Al", "4c", 0.0566, 0.25, 0.5492], ["Al", "4c", 0.2966, 0.25, 0.1662]], "relaxed_in": "r²SCAN", "starting_structure": "a calculated one from the Alexandria database"}, "ground_state": {"method": "r²SCAN", "program": "our DFT code", "energy_above_hull_meV_per_atom": 5, "magnetic_order": "none"}, "notes_on_the_results": {"notes": ["Within 1.5 eV of the Fermi level the density of states, per eV and atom and averaged over about 0.1 eV, is highest (0.61) at the upper end of that range. Within 1.5 eV of the Fermi level it is lowest (0.17) at +0.05 eV."]}, "run_times": {"this_property": ["Our DFT code, r²SCAN single point with density of states (32 atoms, 108 k-points, 480-point k-mesh for the density of states): 2.7 min on 16 vCPUs (Intel Xeon)."]}}